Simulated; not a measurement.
{"series": "ZrO2 with 2 Sc on cation sites and 1 anion vacancy, in a cell of 32 formula units, as a (001) film", "what_changes": "the strain", "about": "These values are gathered from the members' own records, and the series may have further members that aren't given here. A pair of members is compared in the methods that have both. The methods disagree on it if two put it in opposite orders, each by more than any stated margin, and it's otherwise too close to tell if one is within that margin. Signs are counted likewise. A percentage is null where the mean size is within the margin. Agreement between methods doesn't show that they're right.", "quantities": [{"quantity": "the monoclinic (P2₁/c) phase's energy over that of the polar phase in the film's named orientation, in meV per formula unit"}, {"quantity": "the tetragonal (P4₂/nmc) phase's energy over that of the polar phase in the film's named orientation, in meV per formula unit"}, {"quantity": "the best-oriented polar phase's energy over that of the polar phase in the film's named orientation, in meV per formula unit"}, {"quantity": "the polar phase's gap, in eV", "methods_and_checks": ["DFT, from structures that the learned potential PET-MAD proposed. Each semilocal functional has its own relaxations, and any other method is a single point on those of r²SCAN+rVV10. A film is a bulk cell, strained from its own composition's stress-free polar phase. The gap counts a defect's level. The nearest checks against measurements follow. The HSE06 gap, against a film of Hf0.5Zr0.5O2: 6% too high on 1 value (mark 10%). This met our marks."], "agreement": {"margin": 0.03, "all methods": {"on_each_pair's_order": {"agree": 2, "disagree": 0, "too_close_to_tell": 19}}, "r²SCAN against r²SCAN+rVV10": {"on_each_pair's_order": {"agree": 4, "disagree": 0, "too_close_to_tell": 17}, "mean_difference": 0.0771, "mean_absolute_difference_as_percent_of_the_mean_size": 2.0}, "PBEsol against r²SCAN+rVV10": {"on_each_pair's_order": {"agree": 4, "disagree": 0, "too_close_to_tell": 17}, "mean_difference": -0.386, "mean_absolute_difference_as_percent_of_the_mean_size": 10.2}, "LDA against r²SCAN+rVV10": {"on_each_pair's_order": {"agree": 2, "disagree": 0, "too_close_to_tell": 19}, "mean_difference": -0.426, "mean_absolute_difference_as_percent_of_the_mean_size": 11.2}}}, {"quantity": "the barrier to uniform reversal by the tetragonal structure, in meV per formula unit"}, {"quantity": "the barrier to uniform reversal across the cation planes, in meV per formula unit"}, {"quantity": "the barrier on the lowest free path found, in meV per formula unit"}, {"quantity": "the polarisation that reverses by the tetragonal structure, in μC/cm²", "methods_and_checks": ["DFT, from structures that the learned potential PET-MAD proposed. Each semilocal functional has its own relaxations, and any other method is a single point on those of r²SCAN+rVV10. A film is a bulk cell, strained from its own composition's stress-free polar phase. The nearest checks against measurements follow, for r²SCAN+rVV10. The polarisation by the tetragonal route, against spontaneous ones inferred from Y-doped HfO2 films: 12% off on 3 values (mark 20%). This met our marks. That polarisation, against √3 times the remanent one of (111) HfO2 films with Ce, Y or Zr: 2.1 times as large on 5 values (mark 20%); the changes are 46% off; 2 of 2 go the right way. This missed our marks. A remanent value counts only the part of a film that is polar and switches."], "agreement": {"margin": 0.3, "all methods": {"on_each_pair's_order": {"agree": 21, "disagree": 0}}, "r²SCAN against r²SCAN+rVV10": {"on_each_pair's_order": {"agree": 21, "disagree": 0}, "mean_difference": -2.0, "mean_absolute_difference_as_percent_of_the_mean_size": 4.1}, "PBEsol against r²SCAN+rVV10": {"on_each_pair's_order": {"agree": 21, "disagree": 0}, "mean_difference": 0.7, "mean_absolute_difference_as_percent_of_the_mean_size": 1.4}, "LDA against r²SCAN+rVV10": {"on_each_pair's_order": {"agree": 21, "disagree": 0}, "mean_difference": 2.64, "mean_absolute_difference_as_percent_of_the_mean_size": 5.4}}}, {"quantity": "the polarisation that reverses across the cation planes, in μC/cm²", "methods_and_checks": ["DFT, from structures that the learned potential PET-MAD proposed. Each semilocal functional has its own relaxations, and any other method is a single point on those of r²SCAN+rVV10. A film is a bulk cell, strained from its own composition's stress-free polar phase. The nearest checks against measurements follow, for r²SCAN+rVV10. The polarisation by the tetragonal route, against spontaneous ones inferred from Y-doped HfO2 films: 12% off on 3 values (mark 20%). This met our marks. That polarisation, against √3 times the remanent one of (111) HfO2 films with Ce, Y or Zr: 2.1 times as large on 5 values (mark 20%); the changes are 46% off; 2 of 2 go the right way. This missed our marks. A remanent value counts only the part of a film that is polar and switches."], "agreement": {"margin": 0.3, "all methods": {"on_each_pair's_order": {"agree": 11, "disagree": 2, "too_close_to_tell": 8}}, "r²SCAN against r²SCAN+rVV10": {"on_each_pair's_order": {"agree": 21, "disagree": 0}, "mean_difference": 1.44, "mean_absolute_difference_as_percent_of_the_mean_size": 2.1}, "PBEsol against r²SCAN+rVV10": {"on_each_pair's_order": {"agree": 20, "disagree": 0, "too_close_to_tell": 1}, "mean_difference": -0.129, "mean_absolute_difference_as_percent_of_the_mean_size": 0.4}, "LDA against r²SCAN+rVV10": {"on_each_pair's_order": {"agree": 11, "disagree": 2, "too_close_to_tell": 8}, "mean_difference": -0.243, "mean_absolute_difference_as_percent_of_the_mean_size": 2.3}}}]}